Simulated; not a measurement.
{"formula": "Li2Pr2Ge3", "space_group": "Cmcm", "property": "electric field gradients and quadrupole couplings", "method": {"name": "r²SCAN", "program": "our DFT code", "known_error": "In our tests on 74 crystals, 83 quadrupole couplings of various elements lay typically 10% from the measured ones, and within 25% four times in five, though small ones can be far off."}, "notes": ["The gradients are for atoms at rest. Vzz is the tensor's principal value of largest size. A coupling is the size of eQVzz/h, for the isotope's tabulated quadrupole moment Q (Stone, IAEA, INDC(NDS)-0833, 2021). A site's number counts its element's sites in the structure's order.", "In our tests on five metals of lanthanides with 4f in the core, each relaxed in both codes, our DFT code's and VASP's gradients at atoms other than the lanthanide and Pt differed by up to a quarter, and small ones and their asymmetries by more.", "Any hyperfine field from the 4f moments of Pr is left out.", "The remaining notes are on the crystal's structure and ground state.", "Pr is calculated as trivalent, with its 4f electrons held in the core, so their moment and levels are left out. Its PAW file is pslibrary's, regenerated with an added f projector that was set by agreement with VASP."], "caution": "Some of these results are doubtful; see the notes after them.", "structure": {"cell": {"a": 4.476, "b": 18.832, "c": 6.97}, "sites": [["Li", "8f", 0, 0.1904, 0.0616], ["Pr", "4c", 0, 0.3415, 0.25], ["Pr", "4c", 0, 0.5526, 0.25], ["Ge", "4c", 0, 0.72, 0.25], ["Ge", "8f", 0, 0.061, 0.5693]], "relaxed_in": "r²SCAN", "starting_structure": "a measured one from the Crystallography Open Database"}, "values": {"sites": {"Li": {"Vzz_1e21_V_per_m2": -0.06, "asymmetry": 0.42, "Vzz_axis": "along a", "isotope": "7Li", "quadrupole_coupling_size_MHz": 0.059, "highest_NQR_line_MHz": 0.031}, "Pr1": {"Vzz_1e21_V_per_m2": null}, "Pr2": {"Vzz_1e21_V_per_m2": null}, "Ge1": {"Vzz_1e21_V_per_m2": 7.0, "asymmetry": 0.02, "isotope": "73Ge", "quadrupole_coupling_size_MHz": 33.2, "highest_NQR_line_MHz": 5.53}, "Ge2": {"Vzz_1e21_V_per_m2": -7.87, "asymmetry": 0.8, "isotope": "73Ge", "quadrupole_coupling_size_MHz": 37.3, "highest_NQR_line_MHz": 5.88}}}, "ground_state": {"method": "r²SCAN", "program": "our DFT code", "energy_above_hull_meV_per_atom": 0, "magnetic_order_without_4f_moments": "none"}, "notes_on_the_results": {"notes": ["In 10²¹ V/m², Vzz comes out as +7.73 (asymmetry 0.41) at Pr1 and +5.27 (asymmetry 0.34) at Pr2. That isn't given as a value, since the 4f electrons are frozen as a round shell, which leaves out their own gradient.", "At Ge1 and Ge2, a coarser mesh of k-points may change the gradient by up to a quarter, or by 0.04 × 10²¹ V/m² where it is small.", "Where the asymmetry is near 1, Vzz's sign and axis say little."]}, "run_times": {"this_property": ["Our DFT code, r²SCAN single point with electric field gradients, 2 runs (14 atoms): 13 s (360 k-points) and 22 s (756 k-points) on 16 vCPUs (AMD EPYC)."]}}